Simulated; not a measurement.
{"formula": "AgAlO2", "space_group": "Pna2_1", "property": "point defect", "of": {"defect": "Be on Al's site"}, "method": {"name": "r²SCAN supercell at one k-point, searched from several starting structures in PBEsol, corrected for its size, and set against HSE06's band edges", "program": "VASP 6.6.1, with our DFT code for the band edges and the permittivity, and pydefect 0.10.1 for the correction", "known_error": "Twenty-four acceptors' levels were 0.26 eV from measured ones on average, and mostly too deep, and localised holes were up to 0.8 eV too deep; formation energies were 0.5 eV off for Schottky and Frenkel pairs, nearly all in halides, and a like calculation of neutral oxygen vacancies was 0.8 eV off."}, "notes": ["Charges from +1 to −1 were calculated, in a supercell of 64 atoms whose images lie 10.3 Å apart. There, at one mean-value k-point, away from Γ, VASP relaxed six defect structures with PBEsol, and then, with r²SCAN, the best at each charge that the defect held. A relaxation stops, often at its first step in the second functional, once it is predicted to gain under 4 meV more in the first or 8 meV in the second, and that gain is counted. One that runs out of steps may have up to 50 meV left. The size correction (after Kumagai and Oba) uses a static permittivity of 7.6 to 9.8 by axis.", "Only the nearest neighbours are listed, so longer bonds may be left out.", "The remaining notes are on the crystal's structure and ground state.", "A real form can lie above another if it is made at high pressure or temperature. DFT can also misrank two forms, as r²SCAN puts rutile above anatase, and hcp Co above bcc.", "r²SCAN puts Cu's and Ag's filled d levels too high, so such a compound's gap is typically 0.8 to 1.5 eV too narrow, and can close."], "caution": "Some of these results are doubtful; see the notes after them.", "values": {"host_band_gap_eV": 2.39, "stable_charges": [0, -1], "further_charges_may_be_stable": true, "transition_levels": [{"charges": "0/-1", "above_valence_band_eV": 1.32, "below_conduction_band_eV": 1.06, "kind": "hole localised at the defect"}], "formation_energy_with_fermi_level_at_valence_band_top_eV": {"0": 1.25, "-1": 2.58}, "formation_energy_with_fermi_level_in_mid_gap_eV": 1.25, "growth_for_these_energies": {"chemical_potentials_from_elements_at_0_K_eV": {"Be": -5.78, "Al": -7.81}, "in_equilibrium_with": ["the phases into which the crystal would decompose, in its place", "solid Al₂O₃ from the Materials Project", "solid Ag₃O from the Materials Project", "solid BeAl₂O₄ from the Materials Project"]}, "unpaired_electrons": {"0": 1, "-1": 0}, "capture_of_a_carrier": {"charge_before": 0, "captures": "electron", "zero_phonon_line_eV": 1.07, "relaxation_energy_eV": 0.99, "mean_phonon_energy_meV": 48, "huang_rhys_factor": 20.7, "classical_barrier_to_nonradiative_capture_eV": 0.0, "emission_peak_if_radiative_eV": null, "emission_width_at_300_K_eV": null}}, "structure": {"cell": {"a": 5.395, "b": 6.97, "c": 5.417}, "sites": [["Ag", "4a", 0.053, 0.135, 0], ["Al", "4a", 0.0643, 0.6245, -0.0002], ["O", "4a", 0.0313, 0.5682, 0.3145], ["O", "4a", 0.1217, 0.1735, 0.4355]], "relaxed_in": "r²SCAN", "starting_structure": "a measured one from the Crystallography Open Database"}, "ground_state": {"method": "r²SCAN", "program": "our DFT code", "energy_above_hull_meV_per_atom": 83, "magnetic_order": "none"}, "notes_on_the_results": {"notes": ["Aligned by the mean electrostatic potential, HSE06's valence-band top lies 0.87 eV below r²SCAN's, and its conduction-band bottom 0.27 eV above r²SCAN's, whose gap is 1.25 eV with the supercell's settings. Unless it is said below, a deep level stays put while those edges move, so its depth changes by that edge's shift.", "At the level (0/−1) the hole is localised on a single Ag (one with 4 O neighbours). Its energy is taken from the orbital that it empties, in the distorted cell with that orbital filled, since r²SCAN would spread it out, and moves with the valence-band top from r²SCAN to HSE06. It isn't known whether the defect can turn positive, since no starting structure put a second hole into the first one's distortion.", "At a charge of −1, it has 4 O at 1.65 Å, where Al had 4 O at 1.76 Å. At a charge of 0 the defect has the localised hole. 59% of its orbital is on one Ag, with 24% in all on two O nearby. The Ag's 4 bonds to O, of 2.29 to 2.54 Å, change by between −0.11 and +0.04 Å.", "By these energies the crystal can't form from O₂ at 1000 K and 1 bar (−1.10 eV for O), so, of the growths that its competing phases allow, the one that needs the least of that gas is taken, whether or not it is the best. These energies put the crystal 24 meV per atom above its competing phases of other formulas, which is within the functional's error, so it is taken as level with them, which narrows the chemical potentials' range or fixes them.", "At a charge of 0 the defect can capture an electron from the conduction-band bottom, which frees 1.07 eV. The atoms then move, by 5.1 amu^½ Å in mass-weighted distance, and give 0.99 eV to phonons, so the emission peaks at 0.08 eV. Of that relaxation, 0.30 eV is the correction for the cell's size, mostly for the ions' polarisation beyond it. The motion and its forces are only those within the cell. By the forces that set off that motion, the phonons' mean energy is 48 meV, and so the Huang–Rhys factor is 21. That makes the band 0.51 eV wide at half its height in the cold, and 0.60 eV at 300 K. The two states' parabolas cross 0.00 eV up, which is the classical barrier to capture without light. Any error in HSE06's gap passes into these energies. Stiff modes rule the phonons' mean energy, so the Huang–Rhys factor is a lower bound. By these energies so much of what the capture frees goes to phonons that it would hardly give light, so its peak and width are only for information. In our tests in GaN, this method's emission peaks were 0.15 to 0.9 eV too low.", "By this method a hole also traps itself in the perfect crystal, by 0.63 eV, so no more than the rest of its depth binds it to the defect.", "With the Fermi level at the valence-band top, the formation energy is 2.42 eV at a charge of +1. By these runs that charge is never stable, and in a larger cell the defect may not keep it.", "The remaining notes are on the crystal's structure and ground state.", "The crystal lies 83 meV per atom above another structure of this formula, a measured one (COD 1509232) in space group P6_3/mmc."]}, "run_times": {"this_property": ["Our DFT code, r²SCAN single point (16 atoms, 54 k-points): 9 s on 4 vCPUs (AMD EPYC).", "Our DFT code, HSE06 single point (16 atoms, 90 k-points): 58 s on 16 vCPUs (AMD EPYC).", "Our DFT code, r²SCAN single point with band energies (16 atoms, 108 k-points, bands at 4 k-points): 19 s on 4 vCPUs (AMD EPYC).", "Our DFT code, r²SCAN DFPT Γ-point phonons, permittivity and Born charges with their ground state (16 atoms, 96 k-points, further k-points of its own for the field's response): 84 s on 16 vCPUs (AMD EPYC).", "pydefect, finite-size charge corrections, 14 runs: 2 to 4 s each on 4 vCPUs (AMD EPYC), summing to 42 s.", "Its runs, timed or not, include those on the perfect crystal, and any on an element, but not those behind its hull of competing phases."]}}